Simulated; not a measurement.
{"formula": "Sr2FeRh2", "space_group": "C2/c", "property": "Bader charges", "method": {"name": "r²SCAN, with Bader's analysis of the density", "program": "our DFT code", "known_error": "In our tests on over 100 crystals, our DFT code's and VASP's mean charges of an element differed by 0.01 e in the median, and by about 0.3 e at most, in perchlorates, where our DFT code's match a calculation with all the electrons."}, "notes": ["A Bader charge is not an oxidation state: in a salt it's usually smaller, and in an alloy it also counts how the atoms share the space.", "Our own script averages the atoms' charges, and gives any maximum of the density on a bond between two like atoms of a non-metal or metalloid to those atoms.", "Electrons between the atoms, as in an electride, count as an atom's unless the density has a maximum there.", "The remaining notes are on the crystal's structure and ground state.", "r²SCAN puts the magnetic metals Cr, Fe and Co too low in energy beside many of their compounds, so one that has been made can seem unstable, most of all where that element is among its competing phases.", "r²SCAN can give a metal moments that are too large, or that the real one lacks, and can choose the wrong order."], "caution": "The crystal's structure or ground state is in some doubt; see the notes after the results.", "structure": {"cell": {"a": 10.143, "b": 6.059, "c": 7.604, "beta": 101.57}, "sites": [["Sr", "8f", 0.1498, 0.1254, 0.1451], ["Fe", "4e", 0, 0.5737, 0.25], ["Rh", "8f", 0.1272, 0.3627, 0.5053]], "relaxed_in": "r²SCAN", "starting_structure": "a calculated one from the Alexandria database"}, "values": {"mean_charges_e": {"Sr": 1.25, "Fe": 0.13, "Rh": -1.32}, "mean_basin_volumes_Å3": {"Sr": 19.8, "Fe": 19.1, "Rh": 27.9}}, "ground_state": {"method": "r²SCAN", "program": "our DFT code", "energy_above_hull_meV_per_atom": 57, "magnetic_order": "antiferromagnetic"}, "notes_on_the_results": {"notes": ["The remaining notes are on the crystal's structure and ground state.", "In its magnetic order, a distortion strains the crystal by up to 0.5% and shifts atoms by up to 0.03 Å, which is averaged out in the structure that is given."]}, "run_times": {"this_property": ["Our DFT code, r²SCAN single point with Bader charges (20 atoms, 240 k-points, spin-polarised): 2.5 min on 16 vCPUs (AMD EPYC)."]}}